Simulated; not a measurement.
{"formula": "Ca3Mg3In8", "space_group": "Immm", "property": "orbital make-up of the electronic states", "method": {"name": "r²SCAN, with Löwdin's projections of the states", "program": "our DFT code", "known_error": "In our tests on 61 crystals, our DFT code and VASP agreed within 0.05 eV on a centre and 1 point on a share nine times in ten, but another choice of orbitals often changes a share by 10 to 60% of itself, and typically moves a centre by 0.1 eV, or by 0.3 for an early metal's d and 0.7 for a metal's p."}, "notes": ["Our DFT code projects the states on free atoms' orbitals, made orthogonal by Löwdin's method, and our own script averages over energy, so counts and shares are approximate.", "A shell's centre is the mean energy of the middle 80% of its filled states, over all its element's atoms, and its marks are the means around their 10% and 90% points. Its count includes its share of the bonds, so a formally empty shell has one too.", "Energies are from the Fermi level, and states are counted down to −17 eV. A shell may have gaps between its marks, so its centre is a mean and needn't be a level. Weight in a distant band can pull a mark far out, and the centre too.", "Densities of states are of both spins, and are converged to about 5%, except beside narrow peaks and in dips. Those at the Fermi level are averaged over about 0.1 eV, so beside a steep edge they take in its tail.", "The rest of the states lies in shells that aren't named, such as most elements' outer s, or in no orbital, as between the atoms. Most metals' empty p shells aren't projected on, so their neighbours' counts and shares take in part of that weight.", "The empty d shell of Ca is projected on for the shares, and not for the counts.", "The d shell of Ca is wide enough to take in part of the neighbours' states, so its weight at the Fermi level can be too high.", "These states are calculated without spin–orbit coupling, which would split In 5p."], "values": {"filled_shells": {"In 5s": {"electrons_per_atom": 1.3, "centre_eV": -5.83, "lower_mark_eV": -8.5, "upper_mark_eV": -2.0}, "In 5p": {"electrons_per_atom": 2.6, "centre_eV": -2.76, "lower_mark_eV": -6.6, "upper_mark_eV": -0.7}}, "states_at_the_fermi_level_per_eV_per_atom": 0.31, "mean_states_per_eV_per_atom_in_ranges_from_the_fermi_level": {"−1.5 to 0 eV": 0.4, "−0.3 to 0 eV": 0.3, "0 to 0.3 eV": 0.32, "0 to 1.5 eV": 0.42}, "shares_at_the_fermi_level_percent": {"In 5p": 52, "Ca 3d": 21, "In 5s": 12, "the rest": 14}, "states_at_the_fermi_level_per_eV_per_atom_of_its_element": {"Ca 3d": 0.31, "In 5s": 0.065, "In 5p": 0.29}}, "structure": {"cell": {"a": 4.724, "b": 10.886, "c": 14.101}, "sites": [["Ca", "2a", 0, 0, 0], ["Ca", "4i", 0, 0, 0.2943], ["Mg", "2d", 0.5, 0, 0.5], ["Mg", "4h", 0, 0.1835, 0.5], ["In", "8l", 0, 0.2903, 0.1422], ["In", "8l", 0, 0.3687, 0.3475]], "relaxed_in": "r²SCAN", "starting_structure": "a calculated one from the Alexandria database"}, "ground_state": {"method": "r²SCAN", "program": "our DFT code", "energy_above_hull_meV_per_atom": 40, "magnetic_order": "none"}, "notes_on_the_results": {"notes": ["Within 1.5 eV of the Fermi level the density of states, per eV and atom and averaged over about 0.1 eV, is highest (0.60) at the upper end of that range. Within 1.5 eV of the Fermi level it is lowest (0.30) at −0.15 eV."]}, "run_times": {"this_property": ["Our DFT code, r²SCAN single point with density of states, 2 runs (14 atoms, 8×8×8 k-mesh, 15×15×15 k-mesh for the density of states): 89 to 99 s each on 16 vCPUs (AMD EPYC).", "Of these, the runs added for the analysis of the shells (methods run: r²SCAN) used 26 vCPU-minutes.", "Of these, the runs added for the analysis of the Fermi level (methods run: r²SCAN) used 24 vCPU-minutes.", "A calculation may also rest on runs that weren't added for it."]}}